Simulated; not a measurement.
{"series": "infrared bands: recombinative desorption, as the reaction changes (crystal: Si; face: (001)-2×1; cover of the other sites: none; site: the two atoms of one dimer; site's atoms: Si and Ge)", "what_changes": "the reaction", "about": "These values are gathered from the members' own records, and the series may have further members that aren't given here. A pair of members is compared in the methods that have both. The methods disagree on it if two put it in opposite orders, each by more than any stated margin, and it's otherwise too close to tell if one is within that margin. Signs are counted likewise. A percentage is null where the mean size is within the margin. Agreement between methods doesn't show that they're right.", "quantities": [{"quantity": "the harmonic wavenumber of the mean A–H stretch of AH, before the step, in cm⁻¹", "methods_and_checks": ["Plane-wave PAW DFT on slabs in VASP 6.6.1, with each method's force constants at its own minimum, for the atoms around the named group alone. In the quantity's name, M stands for an added group's central atom, A for one of the face's own atoms other than C, N, O or a chalcogen, and Hal for a halogen. A mean is over r²SCAN+rVV10's modes of that motion, by our code's assignment, whatever their phase or intensity, so neither it nor a highest mode need be where a member's band peaks. The other methods' modes are matched to those. Anharmonicity, which these values lack, lowers a stretch of H by about 4%, or more if it's hydrogen-bonded. Against 31 measured bands of groups on semiconductors, r²SCAN+rVV10's wavenumbers (with anharmonicity for stretches of H, and otherwise harmonic) are a median 0.6% off, or 12 cm⁻¹, with 12 too high. 30 are within 6%, and the worst is 7% off. Of 23 differences of 20 cm⁻¹ or more between like bands, 23 have the right sign, and their median error is 30%. That passed our marks, which were a median of 2.5%, nine in ten within 6%, four signs in five, and differences to 50%."], "members": [{"member": "Cl* + H* → HCl(g), at the two atoms of one dimer (Si–Cl and Ge–H)", "note": "Here it's the mean Ge–H stretch of GeH on three Si.", "r²SCAN+rVV10": 2083.0, "rev-vdW-DF2": 1987.0, "PBEsol": 2015.0}, {"member": "H* + Cl* → HCl(g), at the two atoms of one dimer (Si–H and Ge–Cl)", "note": "Here it's the mean Si–H stretch of SiH on Ge and two Si.", "r²SCAN+rVV10": 2182.0, "rev-vdW-DF2": 2102.0, "PBEsol": 2113.0}, {"member": "H* + H* → H₂(g), at the two atoms of one dimer (Si–H and Ge–H)", "note": "Here it mixes the Ge–H stretch of GeH on three Si (50%) and the Si–H stretch of SiH on Ge and two Si (50%).", "r²SCAN+rVV10": 2123.0, "rev-vdW-DF2": 2037.0, "PBEsol": 2057.0}], "agreement": {"margin": 10.0, "all methods": {"on_each_member's_sign": {"agree": 3, "disagree": 0}, "on_each_pair's_order": {"agree": 3, "disagree": 0}}, "rev-vdW-DF2 against r²SCAN+rVV10": {"on_each_member's_sign": {"agree": 3, "disagree": 0}, "on_each_pair's_order": {"agree": 3, "disagree": 0}, "mean_difference": -87.3, "mean_absolute_difference_as_percent_of_the_mean_size": 4.1, "mean_absolute_difference_in_changes_between_members_as_percent_of_their_mean_size": 16.2}, "PBEsol against r²SCAN+rVV10": {"on_each_member's_sign": {"agree": 3, "disagree": 0}, "on_each_pair's_order": {"agree": 3, "disagree": 0}, "mean_difference": -67.7, "mean_absolute_difference_as_percent_of_the_mean_size": 3.2, "mean_absolute_difference_in_changes_between_members_as_percent_of_their_mean_size": 3.0}}}]}